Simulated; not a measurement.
{"formula": "Na2Li2NiF6", "space_group": "P-31m", "property": "Bader charges", "method": {"name": "r²SCAN+U (U = 2.4 eV on Ni), with Bader's analysis of the density", "program": "our DFT code", "known_error": "In our tests on over 100 crystals, our DFT code's and VASP's mean charges of an element differed by 0.01 e in the median, and by about 0.3 e at most, in perchlorates, where our DFT code's match a calculation with all the electrons."}, "notes": ["A Bader charge is not an oxidation state: in a salt it's usually smaller, and in an alloy it also counts how the atoms share the space.", "Our own script averages the atoms' charges, and gives any maximum of the density on a bond between two like atoms of a non-metal or metalloid to those atoms.", "The remaining notes are on the crystal's structure and ground state.", "In our tests on five chlorides and bromides, the gap in r²SCAN with a U was up to 1.5 eV too narrow. We have tested no fluoride, whose gap may be several eV too narrow.", "r²SCAN+U can choose the wrong magnetic order, or give one to a crystal that really has none."], "caution": "The crystal's structure or ground state is in some doubt; see the notes after the results.", "values": {"mean_charges_e": {"Na": 0.9, "Li": 0.91, "Ni": 1.48, "F": -0.85}, "mean_basin_volumes_Å3": {"Na": 7.9, "Li": 2.8, "Ni": 8.9, "F": 14.4}}, "structure": {"cell": {"a": 5.054, "c": 5.288}, "sites": [["Na", "2c", "1/3", "2/3", 0], ["Li", "2d", "1/3", "2/3", 0.5], ["Ni", "1b", 0, 0, 0.5], ["F", "6k", 0.3362, 0, 0.2918]], "relaxed_in": "r²SCAN+U (U = 2.4 eV on Ni)", "starting_structure": "a calculated one from the Alexandria database"}, "ground_state": {"method": "r²SCAN+U", "program": "our DFT code", "energy_above_hull_meV_per_atom": 44, "magnetic_order": "ferromagnetic", "kind_of_order_is_decided_in_this_method": false}, "notes_on_the_results": {"notes": ["The remaining notes are on the crystal's structure and ground state.", "The magnetic order is undecided, since the lowest states are too close to rank with confidence.", "The gap depends on the order: in r²SCAN+U and on the same k-points, another state, with opposed spins and no net moment, has a gap that is 0.06 eV wider."]}, "run_times": {"this_property": ["Our DFT code, r²SCAN+U single point with Bader charges (11 atoms, 8×8×8 k-mesh, spin-polarised): 47 s on 4 vCPUs (Intel Xeon)."]}}